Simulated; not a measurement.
{"formula": "C6H4BrNO2Pb", "space_group": "C2/c", "property": "electric field gradients and quadrupole couplings", "method": {"name": "r²SCAN+rVV10", "program": "dft", "known_error": "In our tests on 74 crystals, 83 quadrupole couplings of various elements lay typically 10% from the measured ones, and within 25% four times in five, though small ones can be far off."}, "notes": ["The gradients are for atoms at rest. Vzz is the tensor's principal value of largest size. A coupling is the size of eQVzz/h, for the isotope's tabulated quadrupole moment Q (Stone, IAEA, INDC(NDS)-0833, 2021). A site's number counts its element's sites in the structure's order.", "Spin–orbit coupling is left out, which can move the gradients at and beside Pb. In our tests it moved some heavy elements' by next to nothing, and Bi's in Bi₂Se₃ by over half.", "We haven't compared a gradient at Pb with measurement, so the known error doesn't cover it.", "Our tests had no ²H, and no ¹⁴N in a molecule. Where water or a CH₃, NH₃ or NH₄ group turns, a measured coupling is an average, and can be far smaller.", "The remaining notes are on the crystal's structure and ground state.", "The gap in r²SCAN+rVV10 is typically 20 to 30% too narrow, by our tests."], "caution": "Some of these results are doubtful; see the notes after them.", "structure": {"cell": {"a": 11.644, "b": 17.179, "c": 7.674, "beta": 92.7}, "sites": [["N", "8f", 0.1941, 0.159, 0.2968], ["H", "8f", 0.0195, 0.1887, 0.9316], ["H", "8f", 0.0927, 0.0839, 0.4347], ["H", "8f", 0.1839, 0.354, 0.2967], ["H", "8f", 0.2158, 0.2568, 0.8327], ["Pb", "8f", 0.1813, 0.4473, 0.816], ["C", "8f", 0.0118, 0.3466, 0.5261], ["C", "8f", 0.0478, 0.2034, 0.4815], ["C", "8f", 0.0743, 0.2804, 0.4449], ["C", "8f", 0.11, 0.1445, 0.4064], ["C", "8f", 0.1603, 0.2952, 0.3303], ["C", "8f", 0.2171, 0.2334, 0.2576], ["O", "8f", 0.0594, 0.4126, 0.534], ["O", "8f", 0.0861, 0.3318, 0.9183], ["Br", "8f", 0.1602, 0.0614, 0.8815]], "relaxed_in": "r²SCAN+rVV10", "starting_structure": "a measured one from the Crystallography Open Database"}, "values": {"sites": {"N": {"Vzz_1e21_V_per_m2": -6.31, "asymmetry": 0.21, "isotope": "14N", "quadrupole_coupling_size_MHz": 3.12, "highest_NQR_line_MHz": 2.5}, "H1": {"Vzz_1e21_V_per_m2": 2.83, "asymmetry": 0.04, "isotope": "2H", "quadrupole_coupling_size_MHz": 0.196, "highest_NQR_line_MHz": 0.149}, "H2": {"Vzz_1e21_V_per_m2": 2.7, "asymmetry": 0.08, "isotope": "2H", "quadrupole_coupling_size_MHz": 0.187, "highest_NQR_line_MHz": 0.143}, "H3": {"Vzz_1e21_V_per_m2": 2.84, "asymmetry": 0.04, "isotope": "2H", "quadrupole_coupling_size_MHz": 0.196, "highest_NQR_line_MHz": 0.149}, "H4": {"Vzz_1e21_V_per_m2": 2.73, "asymmetry": 0.07, "isotope": "2H", "quadrupole_coupling_size_MHz": 0.189, "highest_NQR_line_MHz": 0.145}, "Pb": {"Vzz_1e21_V_per_m2": -11.4, "asymmetry": 0.63}, "C1": {"Vzz_1e21_V_per_m2": 3.74, "asymmetry": 0.3}, "C2": {"Vzz_1e21_V_per_m2": 3.33, "asymmetry": 0.11}, "C3": {"Vzz_1e21_V_per_m2": 3.36, "asymmetry": 0.39}, "C4": {"Vzz_1e21_V_per_m2": 3.23, "asymmetry": 0.9}, "C5": {"Vzz_1e21_V_per_m2": 3.32, "asymmetry": 0.08}, "C6": {"Vzz_1e21_V_per_m2": 3.27, "asymmetry": 0.91}, "O1": {"Vzz_1e21_V_per_m2": -13.7, "asymmetry": 0.41, "isotope": "17O", "quadrupole_coupling_size_MHz": 8.45, "highest_NQR_line_MHz": 2.46}, "O2": {"Vzz_1e21_V_per_m2": -10.8, "asymmetry": 0.72, "isotope": "17O", "quadrupole_coupling_size_MHz": 6.7, "highest_NQR_line_MHz": 1.86}, "Br": {"Vzz_1e21_V_per_m2": 11.5, "asymmetry": 0.98, "isotope": "79Br", "quadrupole_coupling_size_MHz": 85.5, "highest_NQR_line_MHz": 49.1}}}, "ground_state": {"method": "r²SCAN+rVV10", "program": "dft", "energy_above_hull_meV_per_atom": 196, "magnetic_order": "none"}, "notes_on_the_results": {"notes": ["By Löwdin's projections, Br's p orbital along the axis of Vzz holds 1.74 electrons, and the two across it 1.87 each on average. These counts move charge from anions to cations, so they compare only between sites with like neighbours, and to about 0.03 electron. In our tests an imbalance of under 0.2 electron followed the gradient poorly.", "Where the asymmetry is near 1, Vzz's sign and axis say little."]}, "run_times": {"this_property": ["r²SCAN+rVV10 single point with electric field gradients (60 atoms, 64 k-points): 24 s on 16 vCPUs (AMD EPYC).", "r²SCAN+rVV10 single point (60 atoms, 64 k-points): 44 s on 16 vCPUs (AMD EPYC).", "Together these used 18 vCPU-minutes."]}}